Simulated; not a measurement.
{"material": "amorphous SiO₂/largely crystalline HfO₂ with an oxide layer of 75% Sc and 25% La", "family": "dipole layers between amorphous silica and largely crystalline hafnia", "design": {"dopant": "La", "codopant": "Sc", "share": 75}, "added_cations_1e14_per_cm2": {"La": 1.81, "Sc": 5.44}, "method": "Learned potentials made this structure. NEP89 quenched the two films, and PET-MAD relaxed them, and then, with every mass set to 25 u, melted the middle of the stack at 5000 K, held it at 3200 K for 4.5 ps, cooled it to 1400 K in 9 ps and then to 100 K, and relaxed it. r²SCAN at 500 eV (PAW, Γ point, dipole correction) then relaxed it for up to 12 steps, towards 0.12 eV/Å. Atoms tagged 0 stayed where the potentials put them, and those tagged 2 moved as one body. The undoped stacks' and crystalline oxides' values were calculated beforehand in the DFT code, with the same PAW files. A threshold shift is the vacuum step of a blank, which is the same stack with a layer of HfO₂, less this stack's.", "check_against_measurements": "This method missed its check: for six elements, differences between mean shifts were 0.32 V off, where 0.25 was allowed and predicting no change gives 0.44. That supports a large change's direction, and not its size. The other quantities are unchecked. Measured with Sc alone, in other stacks: −0.05 V for a whole film of its oxide, with fixed charge taken out (Adachi et al., ECS Transactions 11(4), 157, 2007).", "limits": "There is no silicon channel, gate metal or fixed charge, and the layer was put at the interface by hand. The potentials have no explicit long-range electrostatics. PET-MAD's energies favour large dipoles more than r²SCAN's do, so it probably exaggerates differences between layers. The slab's free faces can set its gap. The melt's height is fixed by an assumed volume for each oxide, which the added thickness mostly repeats.", "note": "This is one small glass. Its step scatters from glass to glass by 0.6 to 1.2 V, depending on the layer, so only the mean of many is a prediction. A state's shares are as the DFT code divides it among the atoms, and another division would give other shares.", "zero_of_the_shifts": "The blank only adds HfO₂ to HfO₂, which should shift nothing, yet its vacuum step lies 0.26 ± 0.05 V from that of the stack with no layer, for an unknown cause. So the zero of these shifts is unsure by about that much, and those from the blank were mostly more negative than the measured ones.", "threshold_shift_of_all_cells_V": {"mean": -0.344, "standard_error": 0.061, "cells": 128, "mean_from_the_stack_with_no_layer": -0.079}, "r2SCAN": {"vacuum_step_hafnia_less_silica_eV": -1.59, "slab_gap_eV": 4.315, "highest_filled_state_shares": {"O": 0.94, "Si": 0.0, "Hf": 0.05, "Sc": 0.0, "La": 0.0}, "lowest_empty_state_shares": {"O": 0.4, "Si": 0.0, "Hf": 0.42, "Sc": 0.17, "La": 0.01}, "threshold_shift_V": -0.187, "largest_force_left_eV_per_angstrom": 0.088, "dopants": {"La": {"effective_coordination_number": 6.8, "oxygen_bond_angstrom": 2.488, "share_of_its_oxygens_on_Si": 0.5, "share_of_its_oxygens_on_Hf": 0.71}, "Sc": {"effective_coordination_number": 4.75, "oxygen_bond_angstrom": 2.066, "share_of_its_oxygens_on_Si": 0.44, "share_of_its_oxygens_on_Hf": 0.7}}, "Si_O_Si_bridges": 41, "oxygens_on_one_Si": 14, "O_O_bonds": 0}, "structure_from_the_learned_potentials": {"cell_angstrom": [10.5, 10.5, 29.0], "elements": "O O Si O Si Si Si O O O O Si O O O O O O O Si O Si O Si O Si Si O O Si O Si O O O O O Si O O Si O Si Si O O Si O O O O Si Si O O O Si O Si O O O O O O O O Si O Si Si O O O O O Hf O O Hf Hf Hf O O Hf O O O O O Hf O O Hf Hf Hf Hf O O O O O Hf O Hf O O O Hf O O O O O O O Hf Hf Hf Hf Hf O Hf Hf O O O O O O Hf O O Hf O O O Hf O O Hf O O O Sc O La O Sc O O O La O Sc O Sc O O O O Sc Sc O", "tags": "10101110010010010110101010010010010000111011101000000100111001110110001011212111111121122221121212111121122121122222111111212111111121111221111111111111111111111111", "positions_angstrom": [[3.708, 1.325, 9.863], [4.858, 1.587, 7.505], [5.126, 6.968, 9.357], [4.294, 5.002, 6.584], [9.265, 0.553, 13.912], [4.042, 1.549, 11.425], [10.031, 0.097, 11.171], [9.667, 4.363, 5.988], [8.791, 8.791, 8.131], [0.629, 1.216, 11.37], [9.619, 6.216, 7.651], [8.195, 3.984, 6.609], [4.354, 6.219, 10.549], [8.882, 0.385, 5.037], [7.023, 5.058, 6.252], [9.961, 4.5, 10.128], [2.601, 3.229, 5.772], [5.407, 2.374, 11.801], [0.375, 0.558, 14.038], [2.325, 1.642, 5.873], [1.374, 8.074, 13.829], [7.65, 1.052, 5.882], [4.085, 0.024, 12.06], [9.894, 7.629, 8.388], [5.306, 8.187, 13.016], [5.708, 5.776, 6.84], [1.197, 8.036, 6.112], [2.236, 10.167, 17.487], [0.794, 8.129, 7.709], [0.125, 5.529, 6.557], [6.419, 7.796, 9.966], [8.999, 10.402, 8.137], [2.305, 1.253, 7.476], [1.839, 5.231, 10.568], [0.942, 1.291, 5.13], [7.701, 0.554, 7.434], [5.988, 5.991, 8.428], [3.509, 1.893, 8.383], [8.756, 9.881, 14.892], [7.698, 7.27, 12.102], [2.952, 6.131, 11.325], [0.524, 9.231, 5.259], [7.788, 6.982, 10.502], [4.888, 9.763, 13.279], [4.034, 9.747, 14.688], [8.339, 3.732, 8.205], [0.936, 7.893, 12.287], [3.242, 3.494, 8.392], [4.696, 9.592, 6.949], [5.389, 7.23, 6.179], [7.774, 2.646, 5.83], [4.857, 0.524, 6.247], [4.173, 8.086, 6.856], [0.142, 6.405, 12.22], [3.883, 7.493, 8.35], [3.593, 0.827, 5.264], [8.416, 4.058, 9.838], [3.156, 5.458, 12.795], [0.411, 5.007, 11.309], [1.544, 5.079, 7.217], [6.196, 0.616, 5.349], [7.977, 2.884, 10.85], [3.044, 2.66, 12.077], [9.309, 7.325, 9.927], [0.556, 6.672, 5.491], [9.304, 0.207, 9.712], [2.334, 7.636, 11.462], [10.387, 0.167, 5.617], [2.803, 8.039, 5.996], [2.924, 4.26, 6.987], [6.53, 7.0, 13.209], [10.269, 0.291, 7.227], [4.996, 2.819, 20.913], [8.532, 1.225, 21.126], [6.125, 4.595, 22.14], [7.019, 1.344, 16.22], [1.85, 6.341, 23.116], [7.375, 6.331, 19.459], [1.114, 3.136, 14.798], [2.725, 3.378, 15.97], [5.045, 2.547, 18.715], [5.149, 1.095, 15.398], [1.972, 2.678, 17.644], [8.546, 7.965, 21.114], [9.536, 1.093, 22.894], [7.067, 2.673, 19.407], [2.504, 3.075, 21.147], [6.124, 1.095, 22.147], [8.322, 2.842, 23.241], [3.18, 8.093, 23.078], [7.013, 6.347, 21.521], [7.066, 4.817, 17.2], [0.11, 9.11, 11.593], [1.851, 9.839, 23.12], [4.084, 8.059, 21.226], [7.014, 2.844, 21.522], [1.369, 3.179, 19.391], [8.32, 6.337, 23.237], [10.198, 7.142, 15.971], [1.502, 5.09, 18.905], [9.905, 3.198, 19.519], [4.455, 4.408, 18.984], [9.537, 4.593, 22.881], [2.302, 7.792, 16.592], [4.593, 3.868, 13.352], [3.176, 1.091, 23.067], [0.099, 2.835, 22.178], [0.331, 8.299, 18.839], [7.014, 9.845, 21.525], [8.42, 4.575, 21.073], [5.115, 6.402, 20.509], [8.319, 9.839, 23.247], [0.098, 6.34, 22.181], [0.098, 9.839, 22.19], [6.123, 8.095, 22.148], [0.811, 4.588, 23.954], [4.101, 4.688, 21.256], [4.175, 0.98, 21.319], [3.888, 8.897, 17.411], [8.47, 4.444, 18.847], [7.777, 3.174, 15.736], [8.65, 2.05, 14.14], [9.536, 8.093, 22.89], [8.759, 8.086, 19.025], [3.178, 4.595, 23.066], [1.673, 5.275, 15.989], [3.348, 8.448, 19.271], [2.571, 9.876, 21.222], [4.803, 7.14, 17.034], [6.229, 2.988, 14.284], [0.977, 6.429, 17.517], [5.119, 9.805, 20.734], [0.81, 1.093, 23.963], [9.036, 1.268, 19.009], [7.701, 8.016, 17.35], [9.271, 10.36, 17.566], [5.394, 10.117, 16.914], [1.849, 2.84, 23.114], [0.809, 8.087, 23.962], [7.801, 9.866, 19.586], [1.619, 9.815, 19.309], [3.716, 1.232, 19.369], [8.768, 2.8, 17.462], [2.766, 6.347, 21.318], [1.306, 2.166, 12.983], [5.777, 5.568, 13.086], [0.62, 9.369, 15.738], [9.516, 6.008, 18.161], [8.307, 6.482, 16.094], [3.622, 2.184, 14.491], [0.492, 0.94, 19.53], [4.584, 2.487, 16.819], [3.545, 6.878, 14.746], [4.093, 4.687, 15.136], [7.579, 9.909, 16.552], [7.118, 7.185, 14.689], [5.639, 5.947, 18.299], [8.793, 0.354, 12.308], [6.114, 0.292, 13.649], [0.379, 3.97, 12.551], [8.957, 4.728, 15.113], [0.289, 4.916, 14.434], [7.267, 2.006, 12.465], [7.584, 5.396, 10.265]]}, "structure_after_r2SCAN": {"cell_angstrom": [10.5, 10.5, 29.0], "elements": "O O Si O Si Si Si O O O O Si O O O O O O O Si O Si O Si O Si Si O O Si O Si O O O O O Si O O Si O Si Si O O Si O O O O Si Si O O O Si O Si O O O O O O O O Si O Si Si O O O O O Hf O O Hf Hf Hf O O Hf O O O O O Hf O O Hf Hf Hf Hf O O O O O Hf O Hf O O O Hf O O O O O O O Hf Hf Hf Hf Hf O Hf Hf O O O O O O Hf O O Hf O O O Hf O O Hf O O O Sc O La O Sc O O O La O Sc O Sc O O O O Sc Sc O", "tags": "10101110010010010110101010010010010000111011101000000100111001110110001011212111111121122221121212111121122121122222111111212111111121111221111111111111111111111111", "positions_angstrom": [[3.785, 1.363, 9.872], [4.858, 1.587, 7.505], [5.163, 7.012, 9.332], [4.294, 5.002, 6.584], [9.45, 0.852, 13.848], [4.163, 1.734, 11.404], [10.094, 0.246, 11.096], [9.667, 4.363, 5.988], [8.791, 8.791, 8.131], [0.708, 1.365, 11.164], [9.619, 6.216, 7.651], [8.195, 3.984, 6.609], [4.438, 6.262, 10.55], [8.882, 0.385, 5.037], [7.023, 5.058, 6.252], [10.013, 4.686, 9.951], [2.601, 3.229, 5.772], [5.532, 2.566, 11.743], [0.559, 0.853, 13.876], [2.325, 1.642, 5.873], [1.542, 8.262, 13.698], [7.65, 1.052, 5.882], [4.202, 0.27, 12.162], [9.894, 7.629, 8.388], [5.488, 8.508, 13.018], [5.708, 5.776, 6.84], [1.197, 8.036, 6.112], [2.573, 10.584, 17.28], [0.794, 8.129, 7.709], [0.125, 5.529, 6.557], [6.458, 7.864, 9.894], [8.999, 10.402, 8.137], [2.305, 1.253, 7.476], [1.892, 5.414, 10.415], [0.942, 1.291, 5.13], [7.701, 0.554, 7.434], [5.988, 5.991, 8.428], [3.509, 1.893, 8.383], [8.948, 10.266, 14.908], [7.81, 7.474, 12.026], [2.994, 6.268, 11.239], [0.524, 9.231, 5.259], [7.826, 7.077, 10.46], [5.054, 10.056, 13.367], [4.206, 9.976, 14.771], [8.339, 3.732, 8.205], [1.069, 8.084, 12.176], [3.242, 3.494, 8.392], [4.696, 9.592, 6.949], [5.389, 7.23, 6.179], [7.774, 2.646, 5.83], [4.857, 0.524, 6.247], [4.173, 8.086, 6.856], [0.279, 6.582, 12.119], [3.883, 7.493, 8.35], [3.593, 0.827, 5.264], [8.473, 4.168, 9.792], [3.137, 5.611, 12.725], [0.452, 5.208, 11.125], [1.544, 5.079, 7.217], [6.196, 0.616, 5.349], [8.137, 3.008, 10.843], [3.152, 2.873, 11.964], [9.374, 7.372, 9.931], [0.556, 6.672, 5.491], [9.273, 0.254, 9.695], [2.437, 7.8, 11.313], [10.387, 0.167, 5.617], [2.803, 8.039, 5.996], [2.924, 4.26, 6.987], [6.676, 7.292, 13.173], [10.269, 0.291, 7.227], [5.436, 3.372, 20.682], [8.945, 1.725, 20.917], [6.536, 5.149, 21.929], [7.258, 1.923, 16.37], [2.261, 6.895, 22.906], [7.802, 6.814, 19.294], [1.389, 3.47, 14.504], [2.88, 3.717, 15.799], [5.497, 3.09, 18.506], [5.468, 1.61, 15.37], [2.034, 2.966, 17.379], [8.966, 8.555, 20.887], [9.946, 1.646, 22.684], [7.524, 3.203, 19.224], [2.942, 3.588, 20.97], [6.534, 1.648, 21.936], [8.732, 3.396, 23.03], [3.59, 8.647, 22.867], [7.424, 6.901, 21.311], [7.455, 5.24, 17.046], [0.192, 9.269, 11.51], [2.261, 10.392, 22.91], [4.497, 8.622, 21.012], [7.424, 3.397, 21.311], [1.78, 3.515, 19.195], [8.73, 6.891, 23.026], [10.477, 7.694, 15.936], [1.966, 5.427, 18.673], [10.324, 3.657, 19.36], [4.923, 4.944, 18.778], [9.948, 5.147, 22.671], [2.602, 8.136, 16.45], [4.747, 4.135, 13.251], [3.586, 1.644, 22.857], [0.509, 3.388, 21.968], [0.766, 8.705, 18.722], [7.424, 10.398, 21.314], [8.85, 5.097, 20.879], [5.517, 6.96, 20.3], [8.73, 10.392, 23.037], [0.508, 6.894, 21.97], [0.508, 10.392, 21.979], [6.534, 8.648, 21.938], [1.221, 5.142, 23.744], [4.5, 5.238, 21.033], [4.569, 1.551, 21.11], [4.222, 9.324, 17.097], [8.892, 4.903, 18.694], [8.145, 3.635, 15.636], [8.859, 2.353, 14.072], [9.946, 8.647, 22.68], [9.189, 8.648, 18.806], [3.588, 5.148, 22.856], [1.863, 5.632, 15.77], [3.78, 8.98, 19.041], [2.986, 10.408, 21.017], [5.134, 7.563, 16.798], [6.47, 3.302, 14.195], [1.327, 6.799, 17.358], [5.518, 10.377, 20.529], [1.221, 1.647, 23.753], [9.467, 1.735, 18.836], [7.967, 8.446, 17.24], [9.685, 10.637, 17.524], [5.751, 10.559, 16.792], [2.26, 3.394, 22.904], [1.22, 8.641, 23.751], [8.104, 10.415, 19.345], [2.03, 10.235, 19.115], [4.046, 1.894, 19.176], [9.258, 3.248, 17.251], [3.166, 6.9, 21.107], [1.358, 2.426, 12.72], [5.832, 5.918, 13.034], [0.935, 9.752, 15.617], [9.905, 6.454, 18.0], [8.653, 6.926, 15.954], [3.906, 2.501, 14.381], [0.891, 1.37, 19.397], [4.727, 2.942, 16.717], [3.74, 7.149, 14.601], [4.304, 4.986, 15.014], [7.84, 10.377, 16.591], [7.342, 7.476, 14.604], [6.072, 6.508, 18.117], [8.923, 0.563, 12.288], [6.295, 0.584, 13.677], [0.373, 4.155, 12.338], [9.298, 5.172, 14.944], [0.587, 5.254, 14.125], [7.388, 2.216, 12.459], [7.62, 5.484, 10.266]]}, "run_times": ["melt and quench of 2 cells with the learned potential PET-MAD, 64 runs (164 atoms): 1,986 to 5,424 s each on 4 vCPUs (AMD EPYC, Intel Xeon).", "r²SCAN relaxation, 128 runs (164 atoms): 110 to 802 s each on 16 vCPUs (AMD EPYC, Intel Xeon).", "HSE06 single point, 4 runs (164 atoms): 373 to 626 s each on 16 vCPUs (AMD EPYC, Intel Xeon)."]}